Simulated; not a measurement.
{"material": "amorphous SiO₂/largely crystalline HfO₂ with an oxide layer of 50% Ce and 50% Mg", "family": "dipole layers between amorphous silica and largely crystalline hafnia", "design": {"dopant": "Ce", "codopant": "Mg", "share": 50}, "added_cations_1e14_per_cm2": {"Ce": 3.63, "Mg": 3.63}, "method": "Learned potentials made this structure. NEP89 quenched the two films, and PET-MAD relaxed them, and then, with every mass set to 25 u, melted the middle of the stack at 5000 K, held it at 3200 K for 4.5 ps, cooled it to 1400 K in 9 ps and then to 100 K, and relaxed it. r²SCAN at 500 eV (PAW, Γ point, dipole correction) then relaxed it for up to 12 steps, towards 0.12 eV/Å. Atoms tagged 0 stayed where the potentials put them, and those tagged 2 moved as one body. The undoped stacks' and crystalline oxides' values were calculated beforehand in the DFT code, with the same PAW files. A threshold shift is the vacuum step of a blank, which is the same stack with a layer of HfO₂, less this stack's.", "check_against_measurements": "This method missed its check: for six elements, differences between mean shifts were 0.32 V off, where 0.25 was allowed and predicting no change gives 0.44. That supports a large change's direction, and not its size. The other quantities are unchecked. No measured shift was compared for Ce.", "limits": "There is no silicon channel, gate metal or fixed charge, and the layer was put at the interface by hand. The potentials have no explicit long-range electrostatics. PET-MAD's energies favour large dipoles more than r²SCAN's do, so it probably exaggerates differences between layers. The slab's free faces can set its gap. The melt's height is fixed by an assumed volume for each oxide, which the added thickness mostly repeats.", "note": "This is one small glass. Its step scatters from glass to glass by 0.6 to 1.2 V, depending on the layer, so only the mean of many is a prediction. A state's shares are as the DFT code divides it among the atoms, and another division would give other shares.", "zero_of_the_shifts": "The blank only adds HfO₂ to HfO₂, which should shift nothing, yet its vacuum step lies 0.26 ± 0.05 V from that of the stack with no layer, for an unknown cause. So the zero of these shifts is unsure by about that much, and those from the blank were mostly more negative than the measured ones.", "threshold_shift_of_all_cells_V": {"mean": -0.422, "standard_error": 0.064, "cells": 125, "mean_from_the_stack_with_no_layer": -0.147}, "r2SCAN": {"vacuum_step_hafnia_less_silica_eV": -1.235, "slab_gap_eV": 2.136, "highest_filled_state_shares": {"Si": 0.0, "O": 0.92, "Hf": 0.04, "Ce": 0.03, "Mg": 0.0}, "lowest_empty_state_shares": {"Si": 0.0, "O": 0.04, "Hf": 0.0, "Ce": 0.95, "Mg": 0.0}, "threshold_shift_V": -0.74, "largest_force_left_eV_per_angstrom": 0.115, "dopants": {"Ce": {"effective_coordination_number": 5.18, "oxygen_bond_angstrom": 2.228, "share_of_its_oxygens_on_Si": 0.1, "share_of_its_oxygens_on_Hf": 0.9}, "Mg": {"effective_coordination_number": 4.38, "oxygen_bond_angstrom": 2.034, "share_of_its_oxygens_on_Si": 0.29, "share_of_its_oxygens_on_Hf": 0.64}}, "Si_O_Si_bridges": 43, "oxygens_on_one_Si": 10, "O_O_bonds": 0}, "structure_from_the_learned_potentials": {"cell_angstrom": [10.5, 10.5, 29.0], "elements": "Si Si O O O Si O Si Si O O Si O O Si O O O O O O Si O O Si Si Si Si O O O Si O O O O Si O Si O O O O O Si O O O Si O O Si O Si O O Si O O O Si O Si O O O O O Si O Si O O O O Hf O Hf O Hf O O Hf O Hf Hf O O Hf O O O Hf O Hf O Hf O O O Hf O Hf O Hf Hf O Hf O O O O O O O O O O O O Hf O O O O Hf Hf O O Hf O O O Hf Hf Hf O Hf O O Hf O O O O O O Ce O O O Mg Ce O O Mg O O Ce O Mg Ce O Mg", "tags": "01101100010001111011011010111101100111011111110010010011101000001100010021211111222212222112121221111122111221211121212122121212122221222111221111111111111111111111", "positions_angstrom": [[5.265, 9.789, 6.299], [7.539, 5.774, 9.357], [1.036, 6.318, 13.561], [4.364, 3.748, 6.704], [8.622, 5.313, 10.461], [1.787, 5.816, 12.225], [2.082, 4.79, 7.354], [4.171, 7.804, 8.312], [0.012, 1.104, 7.026], [3.448, 9.664, 12.065], [4.382, 6.175, 8.032], [0.307, 8.926, 6.034], [2.952, 1.602, 7.509], [0.354, 3.72, 18.151], [6.756, 7.588, 11.659], [7.086, 7.218, 16.785], [7.624, 6.979, 12.861], [5.263, 8.869, 7.676], [8.911, 0.621, 10.876], [9.769, 9.285, 12.384], [6.665, 4.502, 8.824], [3.807, 8.161, 11.429], [1.793, 2.928, 9.262], [0.81, 10.486, 6.137], [8.825, 9.523, 11.003], [8.231, 9.89, 6.271], [0.258, 0.002, 13.018], [6.668, 10.245, 15.097], [2.841, 4.568, 12.313], [1.191, 0.596, 11.843], [0.596, 0.721, 8.524], [8.395, 2.115, 11.33], [10.247, 1.379, 16.162], [3.448, 6.298, 5.663], [4.139, 8.991, 5.373], [7.308, 9.088, 11.312], [2.771, 0.571, 11.513], [7.572, 2.285, 12.701], [2.056, 1.378, 8.842], [2.626, 7.127, 11.733], [0.671, 5.354, 11.153], [9.807, 1.17, 13.638], [6.628, 6.802, 10.226], [7.32, 2.474, 10.194], [10.014, 4.507, 10.426], [3.459, 1.917, 12.054], [1.498, 8.148, 5.243], [10.365, 4.466, 8.83], [9.164, 1.731, 15.052], [6.758, 9.815, 5.612], [2.825, 8.132, 7.454], [6.045, 3.295, 9.719], [8.307, 6.558, 8.124], [2.994, 7.885, 5.846], [4.003, 8.204, 9.844], [2.888, 0.518, 9.905], [4.017, 3.455, 12.166], [8.932, 0.849, 6.663], [9.359, 8.522, 9.828], [9.318, 9.075, 5.345], [3.603, 5.219, 6.924], [0.397, 2.699, 6.915], [4.455, 2.186, 7.31], [5.073, 0.924, 6.473], [5.007, 3.754, 10.893], [9.712, 3.082, 11.149], [5.297, 2.321, 8.709], [10.45, 8.149, 7.452], [1.056, 3.74, 8.024], [5.197, 7.757, 12.15], [9.045, 8.014, 8.282], [8.076, 9.159, 7.704], [2.284, 5.346, 23.697], [4.361, 1.718, 18.557], [9.28, 5.346, 23.694], [5.782, 8.354, 17.988], [7.324, 8.993, 14.378], [4.106, 5.621, 19.501], [6.4, 5.239, 14.993], [5.823, 3.047, 18.141], [9.273, 2.537, 23.753], [2.279, 0.096, 23.703], [0.531, 1.388, 23.331], [0.535, 0.134, 21.748], [0.553, 0.062, 19.6], [9.286, 9.225, 22.234], [9.285, 0.098, 23.705], [0.53, 2.861, 21.945], [4.032, 6.636, 23.329], [5.926, 6.831, 19.5], [4.101, 4.308, 17.937], [5.782, 7.786, 23.756], [7.503, 5.521, 19.621], [5.777, 0.096, 23.69], [2.331, 8.054, 18.241], [7.54, 0.129, 21.747], [2.283, 3.974, 22.226], [9.118, 4.241, 20.143], [2.404, 4.215, 20.01], [0.881, 6.6, 17.626], [6.43, 2.6, 14.343], [5.793, 9.724, 19.922], [9.277, 3.972, 22.228], [7.518, 5.382, 21.747], [9.015, 7.854, 17.276], [3.846, 0.161, 19.65], [8.497, 3.211, 15.087], [5.775, 3.976, 22.23], [2.284, 2.538, 23.754], [9.002, 6.691, 18.983], [2.282, 7.788, 23.755], [9.822, 8.823, 15.651], [9.362, 9.402, 20.214], [7.562, 4.359, 17.916], [7.536, 8.107, 21.944], [7.198, 1.766, 18.703], [5.777, 5.344, 23.708], [7.718, 9.264, 18.098], [4.02, 0.127, 21.742], [0.351, 9.086, 18.034], [5.783, 9.218, 22.226], [5.774, 2.536, 23.754], [5.619, 0.673, 14.226], [4.033, 8.103, 21.937], [5.715, 9.662, 16.277], [4.027, 1.387, 23.323], [0.85, 10.161, 16.211], [4.029, 2.85, 21.929], [5.66, 3.015, 16.172], [7.531, 6.636, 23.331], [0.535, 8.107, 21.934], [0.536, 5.384, 21.742], [7.524, 2.856, 21.935], [0.999, 6.517, 15.565], [0.535, 6.64, 23.325], [2.284, 9.224, 22.228], [4.036, 5.38, 21.745], [7.808, 0.086, 19.615], [5.772, 4.217, 20.003], [2.261, 9.316, 20.044], [7.528, 1.39, 23.325], [9.287, 7.786, 23.757], [2.196, 1.435, 20.055], [4.095, 6.882, 17.743], [2.417, 6.739, 19.745], [1.57, 0.679, 17.867], [2.331, 5.06, 15.71], [3.728, 9.412, 14.855], [2.814, 0.386, 15.701], [4.514, 7.369, 14.868], [3.928, 9.352, 18.099], [8.994, 2.934, 18.591], [2.257, 2.718, 18.273], [9.531, 1.277, 19.374], [7.765, 0.913, 15.416], [9.013, 8.114, 13.899], [1.181, 9.819, 14.11], [2.071, 8.259, 16.083], [4.424, 5.241, 15.73], [4.84, 3.537, 13.549], [8.047, 4.95, 16.027], [0.48, 5.476, 19.455], [9.466, 6.295, 15.772], [6.496, 7.192, 14.605]]}, "structure_after_r2SCAN": {"cell_angstrom": [10.5, 10.5, 29.0], "elements": "Si Si O O O Si O Si Si O O Si O O Si O O O O O O Si O O Si Si Si Si O O O Si O O O O Si O Si O O O O O Si O O O Si O O Si O Si O O Si O O O Si O Si O O O O O Si O Si O O O O Hf O Hf O Hf O O Hf O Hf Hf O O Hf O O O Hf O Hf O Hf O O O Hf O Hf O Hf Hf O Hf O O O O O O O O O O O O Hf O O O O Hf Hf O O Hf O O O Hf Hf Hf O Hf O O Hf O O O O O O Ce O O O Mg Ce O O Mg O O Ce O Mg Ce O Mg", "tags": "01101100010001111011011010111101100111011111110010010011101000001100010021211111222212222112121221111122111221211121212122121212122221222111221111111111111111111111", "positions_angstrom": [[5.265, 9.789, 6.299], [7.591, 5.739, 9.367], [1.113, 6.033, 13.566], [4.364, 3.748, 6.704], [8.684, 5.254, 10.465], [1.928, 5.583, 12.241], [2.082, 4.79, 7.354], [4.171, 7.804, 8.312], [0.012, 1.104, 7.026], [3.528, 9.509, 12.016], [4.382, 6.175, 8.032], [0.307, 8.926, 6.034], [2.952, 1.602, 7.509], [0.798, 2.996, 18.206], [6.841, 7.419, 11.744], [7.461, 6.486, 16.817], [7.74, 6.662, 12.835], [5.263, 8.869, 7.676], [8.977, 0.468, 10.855], [9.939, 9.043, 12.317], [6.665, 4.502, 8.824], [3.89, 8.005, 11.443], [1.8, 2.926, 9.259], [0.81, 10.486, 6.137], [8.895, 9.382, 11.05], [8.231, 9.89, 6.271], [0.423, -0.303, 13.048], [7.004, 9.695, 15.172], [3.021, 4.373, 12.393], [1.313, 0.424, 11.928], [0.596, 0.721, 8.524], [8.47, 1.972, 11.26], [10.471, 0.677, 16.228], [3.448, 6.298, 5.663], [4.139, 8.991, 5.373], [7.421, 8.93, 11.501], [2.86, 0.416, 11.488], [7.69, 2.041, 12.658], [2.056, 1.378, 8.842], [2.747, 6.929, 11.786], [0.805, 5.154, 11.158], [9.932, 0.797, 13.688], [6.684, 6.748, 10.26], [7.412, 2.388, 10.117], [10.065, 4.418, 10.432], [3.585, 1.743, 12.004], [1.498, 8.148, 5.243], [10.365, 4.466, 8.83], [9.399, 1.2, 15.175], [6.758, 9.815, 5.612], [2.825, 8.132, 7.454], [6.125, 3.242, 9.715], [8.307, 6.558, 8.124], [2.994, 7.885, 5.846], [4.05, 8.111, 9.861], [2.87, 0.457, 9.874], [4.191, 3.238, 12.24], [8.932, 0.849, 6.663], [9.364, 8.427, 9.829], [9.318, 9.075, 5.345], [3.603, 5.219, 6.924], [0.397, 2.699, 6.915], [4.455, 2.186, 7.31], [5.073, 0.924, 6.473], [5.18, 3.63, 10.992], [9.765, 2.968, 11.101], [5.297, 2.321, 8.709], [10.45, 8.149, 7.452], [1.056, 3.74, 8.024], [5.269, 7.631, 12.216], [9.045, 8.014, 8.282], [8.076, 9.159, 7.704], [2.713, 4.541, 23.746], [4.799, 0.974, 18.661], [9.709, 4.541, 23.742], [6.195, 7.638, 18.026], [7.806, 8.468, 14.564], [4.518, 4.88, 19.564], [6.74, 4.555, 14.963], [6.233, 2.303, 18.185], [9.702, 1.732, 23.802], [2.708, -0.709, 23.752], [0.96, 0.583, 23.38], [0.964, -0.671, 21.796], [0.947, -0.678, 19.65], [9.715, 8.42, 22.282], [9.714, -0.708, 23.754], [0.959, 2.055, 21.994], [4.461, 5.831, 23.378], [6.331, 6.065, 19.522], [4.486, 3.607, 17.993], [6.21, 6.981, 23.805], [7.905, 4.748, 19.699], [6.206, -0.71, 23.738], [2.742, 7.332, 18.271], [7.969, -0.676, 21.796], [2.712, 3.168, 22.274], [9.538, 3.471, 20.18], [2.818, 3.448, 20.073], [1.237, 5.986, 17.684], [6.67, 2.148, 14.374], [6.218, 8.945, 19.968], [9.706, 3.166, 22.276], [7.947, 4.577, 21.796], [9.451, 7.098, 17.388], [4.285, -0.608, 19.714], [8.748, 2.672, 15.182], [6.204, 3.171, 22.278], [2.713, 1.733, 23.803], [9.393, 5.934, 19.071], [2.711, 6.983, 23.804], [10.351, 7.876, 15.655], [9.775, 8.638, 20.253], [7.927, 3.618, 17.992], [7.965, 7.301, 21.993], [7.621, 0.988, 18.666], [6.206, 4.539, 23.756], [8.124, 8.524, 18.14], [4.449, -0.678, 21.791], [0.69, 8.425, 18.049], [6.212, 8.412, 22.275], [6.203, 1.731, 23.803], [5.945, 0.071, 14.259], [4.462, 7.298, 21.985], [6.066, 9.038, 16.333], [4.456, 0.582, 23.372], [1.194, 9.514, 16.226], [4.458, 2.045, 21.977], [5.926, 2.383, 16.232], [7.96, 5.83, 23.38], [0.964, 7.301, 21.983], [0.965, 4.578, 21.791], [7.953, 2.051, 21.983], [1.223, 6.005, 15.59], [0.964, 5.835, 23.374], [2.712, 8.419, 22.276], [4.465, 4.574, 21.794], [8.225, -0.66, 19.667], [6.182, 3.436, 20.058], [2.664, 8.547, 20.066], [7.956, 0.585, 23.374], [9.716, 6.981, 23.806], [2.637, 0.646, 20.108], [4.484, 6.179, 17.779], [2.823, 5.981, 19.765], [1.861, 0.037, 17.895], [2.679, 4.629, 15.588], [4.142, 8.805, 14.918], [3.115, -0.242, 15.712], [4.973, 6.796, 14.969], [4.337, 8.644, 18.134], [9.434, 2.168, 18.605], [2.715, 1.967, 18.365], [9.928, 0.557, 19.517], [7.994, 0.424, 15.536], [9.412, 7.69, 13.782], [1.275, 9.41, 14.119], [2.469, 7.679, 16.105], [4.737, 4.666, 15.786], [4.996, 3.108, 13.639], [8.294, 4.325, 16.161], [0.886, 4.721, 19.495], [9.83, 5.46, 16.034], [6.941, 6.591, 14.716]]}, "run_times": ["melt and quench of 2 cells with the learned potential PET-MAD, 64 runs (164 atoms): 2,116 to 5,305 s each on 4 vCPUs (AMD EPYC, Intel Xeon).", "r²SCAN relaxation, 128 runs (164 atoms): 418 to 20,547 s each on 16 vCPUs (AMD EPYC, Intel Xeon).", "HSE06 single point, 4 runs (164 atoms): 503 to 865 s each on 16 vCPUs (AMD EPYC, Intel Xeon)."]}